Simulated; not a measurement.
{"formula": "Ho(SeO3)Cl", "space_group": "Pnma", "property": "dielectric response", "method": {"name": "r²SCAN perturbation theory, at 0 K", "program": "our DFT code", "known_error": "In our tests against measurements, in r²SCAN, electronic permittivities of main-group and closed-shell compounds were typically 4% too high (65 crystals), and static ones under 20 were 4% off (85, mostly measured at room temperature); in oxides with 4f in the core, three electronic ones were within 7% and four static ones under 30 were 1 to 22% off."}, "notes": ["The indices and the reflectance, at normal incidence, hold well below the gap and above the vibrations, and the polarisability is by Clausius and Mossotti's relation. A single permittivity is a mean over directions, and the single index and the reflectance follow from the mean electronic permittivity. The principal indices are listed lowest first, and the birefringence is their spread.", "Tensors have x along a and y in the plane of a and b, and a Born tensor is that of the atom at its site's listed position, with a row for each direction of the field. An element's sites are numbered in the structure's order.", "The listed frequencies are harmonic, at Γ and transverse, with each degenerate set given once. Stability away from Γ wasn't calculated.", "The remaining notes are on the crystal's structure and ground state.", "Ho is calculated as trivalent, with its 4f electrons held in the core, so their moment and levels are left out. Its PAW file is pslibrary's, regenerated with an added f projector that was set by agreement with VASP.", "The gap in r²SCAN is usually too narrow, but the 4f levels that are left out, above all Pr's and Tb's, can really lie inside a wide gap, and make the real one narrower still."], "structure": {"cell": {"a": 7.267, "b": 6.902, "c": 8.751}, "sites": [["Ho", "4c", 0.1023, 0.25, 0.0386], ["Se", "4c", 0.211, 0.25, 0.6327], ["Cl", "4c", 0.4344, 0.25, 0.1851], ["O", "4c", 0.2502, 0.25, 0.821], ["O", "8d", 0.1402, 0.5725, 0.0692]], "relaxed_in": "r²SCAN", "starting_structure": "a measured one from the Crystallography Open Database"}, "values": {"static_permittivity": 8.3, "electronic_permittivity": 3.2, "ionic_permittivity": 5.1, "refractive_index": 1.79, "principal_refractive_indices": [1.74, 1.785, 1.838], "birefringence": 0.098, "reflectance_below_the_gap": 0.08, "electronic_polarisability_Å3_per_formula_unit": 11.1, "static_permittivity_tensor": [[7.59, 0, 0], [0, 8.49, 0], [0, 0, 8.82]], "electronic_permittivity_tensor": [[3.03, 0, 0], [0, 3.19, 0], [0, 0, 3.38]], "born_charges_e": [{"site": "Ho", "mean": 4.1, "tensor": [[3.79, 0, -0.24], [0, 4.13, 0], [-0.07, 0, 4.37]]}, {"site": "Se", "mean": 2.88, "tensor": [[2.24, 0, -0.77], [0, 2.99, 0], [-0.59, 0, 3.41]]}, {"site": "Cl", "mean": -1.27, "tensor": [[-1.46, 0, -0.57], [0, -0.8, 0], [-0.6, 0, -1.57]]}, {"site": "O1", "mean": -1.85, "tensor": [[-1.12, 0, 1.01], [0, -0.8, 0], [0.15, 0, -3.64]]}, {"site": "O2", "mean": -1.92, "tensor": [[-1.73, -0.24, -0.39], [-0.78, -2.76, -0.32], [-0.83, -0.52, -1.28]]}], "infrared_active_frequencies_cm-1": [67, 70, 85, 101, 107, 109, 141, 153, 160, 203, 215, 216, 229, 245, 255, 309, 342, 433, 440, 519, 532, 654, 735, 786, 862, 873], "permittivity_that_each_adds": [0.27, 0.03, 0.6, 0.82, 0.03, 0.06, 0.09, 0.01, 0.3, 0.41, 0.1, 0.98, 0.03, 0.15, 0.0, 0.17, 0.08, 0.13, 0.01, 0.12, 0.03, 0.36, 0.22, 0.04, 0.0, 0.06], "other_optical_frequencies_cm-1": [43, 61, 65, 75, 76, 83, 86, 95, 100, 104, 107, 111, 122, 138, 144, 145, 148, 180, 185, 185, 194, 201, 232, 237, 238, 247, 287, 300, 304, 335, 350, 353, 423, 443, 501, 519, 655, 707, 710, 766, 836, 877, 879], "highest_polar_longitudinal_frequency_cm-1": 910}, "ground_state": {"method": "r²SCAN", "program": "our DFT code", "energy_above_hull_meV_per_atom": 0, "magnetic_order_without_4f_moments": "none"}, "notes_on_the_results": {"notes": ["Of the 5.10 that the ions add to the mean permittivity, 0.98 comes from the vibration at 216 cm⁻¹ (kinetic energy 32% Cl, 30% Ho, 25% O and 13% Se), 0.82 from that at 101 cm⁻¹ (44% O and 43% Cl) and 0.60 from that at 85 cm⁻¹ (39% Se, 26% Ho, 22% Cl and 13% O). The lowest vibration that adds 0.1 or more is at 67 cm⁻¹ (54% Ho, 20% Se and 16% O), and adds 0.27. The polar vibrations' mean frequency, weighted by what each adds and taken over inverse squares, is 131 cm⁻¹.", "The lowest optical vibration's kinetic energy is 47% Ho, 36% Se and 13% O, and the highest one's 89% O and 11% Se.", "The structure's symmetry forbids piezoelectricity."]}, "run_times": {"this_property": ["Our DFT code, r²SCAN DFPT Γ-point phonons, permittivity and Born charges with their ground state (24 atoms, 24 k-points, 96-point k-mesh for the field's response in a reduced basis): 11 min on 16 vCPUs (AMD EPYC)."]}}